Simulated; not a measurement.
{"formula": "Rh2MnPb", "space_group": "Fm-3m", "property": "plasma frequency and Fermi velocity", "method": {"name": "r²SCAN", "program": "The DFT code and BoltzTraP2 26.3.1", "known_error": "In our tests on 28 metals, its plasma frequencies missed the measured ones by 13% in the median and were mostly too high, most of all in the magnets Fe and FeSn, at 1.7 and 2.6 times the measured."}, "notes": ["BoltzTraP2 interpolated the bands from 120 irreducible k-points. The sums over the Fermi surface are at 300 K, without spin–orbit coupling. The plasma frequency is Drude's, unscreened. All electrons are taken to have one mean free path λ, which isn't calculated. Correlations that make electrons heavier are left out.", "These are the figures of the magnetic order that is given, and can change much with that order.", "The remaining notes are on the crystal's structure and ground state.", "r²SCAN can give a metal moments that are too large, or that the real one lacks, and can choose the wrong order."], "structure": {"cell": {"a": 6.357}, "sites": [["Rh", "8c", 0.25, 0.25, 0.25], ["Mn", "4a", 0, 0, 0], ["Pb", "4b", 0.5, 0.5, 0.5]], "relaxed_in": "r²SCAN", "starting_structure": "a measured one from the Crystallography Open Database"}, "values": {"plasma_frequency_eV": 4.64, "rms_fermi_velocity_1e5_m_per_s": 6.39, "resistivity_times_mean_free_path_1e-16_ohm_m2": 15.8, "spin_polarisation_of_current_percent": 80}, "ground_state": {"method": "r²SCAN", "program": "dft", "energy_above_hull_meV_per_atom": 4, "magnetic_order": "ferromagnetic"}, "notes_on_the_results": {"notes": ["The mean plasma frequency is 4.40 eV for the majority spin and 1.48 eV for the minority spin, which add in squares. In these sums the two spins have 0.25 and 0.07 states per eV and atom, with root-mean-square velocities of 6.86 and 4.36 × 10⁵ m/s. With one relaxation time, the current's spin polarisation is 80%, in favour of the majority spin."]}, "run_times": {"this_property": ["r²SCAN single point with band energies, 2 runs (4 atoms, 15×15×15 k-mesh, spin-polarised): 13 s (bands at 56 k-points) and 14 s (bands at 120 k-points) on 4 vCPUs (AMD EPYC).", "r²SCAN single point with band energies (4 atoms, 15×15×15 k-mesh, bands at 320 k-points, spin-polarised): 11 s on 16 vCPUs (AMD EPYC).", "BoltzTraP2, band interpolation and Boltzmann transport, 2 runs (4 atoms, 7 bands): 16 s (56 irreducible k-points) and 17 s (120 irreducible k-points) on 4 vCPUs (AMD EPYC).", "Together these used 6.9 vCPU-minutes."]}}